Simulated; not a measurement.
{"formula": "EuCu2Ge2", "space_group": "I4/mmm", "property": "phonon spectrum", "method": {"name": "harmonic phonons by finite displacements in r²SCAN", "program": "The DFT code for the forces and phonopy 4.13 for the interpolation, with our own scripts for the force constants and sums", "known_error": "In our tests on crystals that r²SCAN makes magnetic metals, the highest optical frequency at Γ, without any longitudinal shift, was typically 4% from the measured one and at worst 19% (12 crystals), but it gave a stable ferromagnet (hcp Co) a large imaginary mode in two programs."}, "notes": ["The force constants are from frozen waves at 14 distinct wavevectors, on a superlattice that is at least 11 Å across.", "Its magnetic state has less symmetry than its space group, as has any distortion that comes with it, which can split modes, and where it makes two kinds of one named point, the softer is listed.", "The electrons are smeared by 0.15 eV, which weakens any anomaly that comes from the Fermi surface.", "The sums over the modes are given whether or not the crystal survives to each temperature, and leave out anharmonicity, thermal expansion, the electrons' part and the spins' part.", "The k-points can move a metal's low modes far: in our tests a denser mesh raised one by half in one metal, and made a large imaginary one real in another.", "An instability that the Fermi surface causes between the calculated wavevectors could be missed, as could a weak one to a uniform strain.", "The Debye temperature is that of a Debye spectrum with the same mean frequency, and can lie far from the usual one, which rests on the sound waves.", "The dispersion's lines are in the reciprocal axes of the conventional cell, and run from Γ up to the wave that doubles the primitive cell. A point with * is interpolated, which is least sure for the lowest branches, and can make a real mode imaginary. The moments make some equivalent directions unlike. Each line is only one of those, and its indices don't say which.", "Wavevectors q are in the reciprocal axes of the conventional cell.", "The remaining notes are on the crystal's structure and ground state.", "r²SCAN puts Eu's filled 4f levels too high, which narrows the gap of a compound of divalent Eu or closes it, and its volume can be 5% too small. It also binds trivalent Eu too weakly, by about 0.6 eV for each Eu atom beyond its usual error, in our test against measurement.", "r²SCAN can choose the wrong magnetic order in a metal."], "values": {"has_imaginary_modes": false, "highest_frequency_cm-1": 236, "optical_frequencies_at_gamma_cm-1": [57, 58, 109, 117, 117, 141, 194, 202, 202, 214, 214, 221], "frequencies_at_zone_boundary_cm-1": {"q = (0, 0, 1)": [55, 55, 79, 80, 88, 98, 99, 133, 147, 163, 202, 203, 214, 215, 226], "q = (1/2, 1/2, 0)": [57, 95, 95, 100, 111, 114, 118, 145, 149, 183, 187, 196, 197, 203, 236], "q = (1/2, 0, 1/2)": [67, 68, 80, 82, 102, 102, 127, 131, 140, 189, 194, 194, 208, 210, 228]}, "dispersion_cm-1": {"(ζ, 0, 0)": {"ζ = 0": [0, 0, 0, 57, 58, 109, 117, 117, 141, 194, 202, 202, 214, 214, 221], "ζ = 1/4*": [45, 52, 57, 84, 86, 103, 112, 113, 141, 192, 195, 203, 209, 213, 226], "ζ = 1/2": [65, 70, 71, 93, 99, 102, 126, 132, 137, 191, 192, 194, 208, 210, 229], "ζ = 3/4*": [60, 66, 78, 86, 99, 102, 110, 137, 144, 167, 197, 204, 207, 213, 228], "ζ = 1": [55, 55, 79, 80, 88, 98, 99, 133, 147, 163, 202, 203, 214, 215, 226]}, "(ζ, ζ, 0)": {"ζ = 0": [0, 0, 0, 57, 58, 109, 117, 117, 141, 194, 202, 202, 214, 214, 221], "ζ = 1/8*": [35, 40, 59, 65, 72, 104, 113, 117, 141, 193, 198, 202, 211, 214, 225], "ζ = 1/4": [57, 71, 78, 100, 100, 104, 106, 116, 143, 188, 190, 201, 202, 212, 230], "ζ = 3/8*": [58, 89, 89, 99, 110, 113, 119, 134, 145, 183, 190, 192, 202, 205, 234], "ζ = 1/2": [57, 95, 95, 100, 111, 114, 118, 145, 149, 183, 187, 196, 197, 203, 236]}, "(0, 0, ζ)": {"ζ = 0": [0, 0, 0, 57, 58, 109, 117, 117, 141, 194, 202, 202, 214, 214, 221], "ζ = 1/4*": [21, 21, 35, 59, 59, 109, 115, 115, 142, 191, 202, 202, 214, 214, 223], "ζ = 1/2": [39, 39, 64, 64, 65, 110, 110, 113, 144, 183, 202, 202, 214, 215, 225], "ζ = 3/4*": [51, 51, 73, 74, 83, 103, 103, 124, 146, 171, 202, 202, 214, 215, 226], "ζ = 1": [55, 55, 79, 80, 88, 98, 99, 133, 147, 163, 202, 203, 214, 215, 226]}}, "density_of_states": {"bin_width_cm-1": 20, "percent_of_modes": [0, 1, 5, 11, 13, 17, 9, 5, 2, 15, 16, 7]}, "mean_frequency_cm-1": 141, "mean_frequency_by_element_cm-1": {"Eu": 97, "Cu": 137, "Ge": 165}, "debye_temperature_of_the_mean_frequency_K": 270, "widest_gap_cm-1": 14, "branch_groups": [{"branches": 9, "range_cm-1": [0, 149], "kinetic_energy_percent": {"Cu": 45, "Eu": 32, "Ge": 22}}, {"branches": 5, "range_cm-1": [163, 215], "kinetic_energy_percent": {"Ge": 63, "Cu": 35}}, {"branches": 1, "range_cm-1": [221, 236], "kinetic_energy_percent": {"Ge": 84, "Cu": 16}}], "zero_point_energy_meV_per_atom": 26.1, "vibrational_free_energy_meV_per_atom": {"50 K": 25, "100 K": 21, "200 K": -2, "298 K": -35, "600 K": -182, "1000 K": -436}, "vibrational_entropy_J_per_K_mol_atoms": {"50 K": 4.5, "100 K": 13.9, "200 K": 28.1, "298 K": 37.4, "600 K": 54.5, "1000 K": 67.1}, "isochoric_heat_capacity_J_per_K_mol_atoms": {"50 K": 9.1, "100 K": 17.7, "200 K": 22.7, "298 K": 23.9, "600 K": 24.7, "1000 K": 24.8}, "isochoric_specific_heat_at_298_K_J_per_g_K": 0.281, "mean_on_site_force_constant_N_per_m": {"Eu": 91, "Cu": 81, "Ge": 131}, "rms_displacement_along_one_axis_at_298_K_Å": {"Eu": 0.081, "Cu": 0.103, "Ge": 0.088}, "rms_displacement_along_one_axis_at_0_K_Å": {"Eu": 0.035, "Cu": 0.048, "Ge": 0.042}, "rms_displacement_by_axis_at_298_K_Å": {"Eu": {"c": 0.091, "perpendicular to c": 0.076}, "Cu": {"c": 0.09, "perpendicular to c": 0.109}, "Ge": {"c": 0.087, "perpendicular to c": 0.088}}}, "structure": {"cell": {"a": 4.171, "c": 10.149}, "sites": [["Eu", "2a", 0, 0, 0], ["Cu", "4d", 0, 0.5, 0.25], ["Ge", "4e", 0, 0, 0.3758]], "relaxed_in": "r²SCAN", "starting_structure": "a calculated one from the Materials Project"}, "ground_state": {"method": "r²SCAN", "program": "dft", "energy_above_hull_meV_per_atom": 0, "magnetic_order": "antiferromagnetic"}, "notes_on_the_results": {"notes": ["The zone's boundary is listed only where a wave doubles the cell. The softest mode there has 42% of its kinetic energy on Cu, 41% on Ge and 17% on Eu, and moves the atoms mostly perpendicular to c.", "The forces are those of its calculated antiferromagnetic order at 0 K."]}, "run_times": {"this_property": ["r²SCAN single point, 99 runs (spin-polarised): from 39 s (10 atoms, 480 k-points) to 15 min (40 atoms, 120 k-points) on 16 vCPUs, summing to 8.4 h.", "phonopy, phonon spectrum and thermal properties from given force constants (5 atoms): 2 s on 4 vCPUs (Intel Xeon).", "phonopy, phonon density of states from given force constants (5 atoms): 1 s on 4 vCPUs (Intel Xeon).", "phonopy, phonon dispersion from given force constants (5 atoms): 1 s on 4 vCPUs (Intel Xeon).", "Together these used 135 vCPU-hours."]}}